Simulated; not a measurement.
{"material": "amorphous Zn₄₆Mg₂₈Hf₂₁In₅ oxide", "family": "amorphous oxide semiconductors", "design": {"base": "Zn", "second": "In", "second_percent": 5, "third": "Mg", "third_percent": 28, "fourth": "Hf", "fourth_percent": 21}, "nominal_atomic_percent": {"Hf": 9.4, "In": 2.24, "Mg": 12.53, "O": 55.26, "Zn": 20.58}, "method": "One cell of this glass, which learned potentials quenched from the melt and DFT then relaxed. One cell's values scatter about the glass's. Springs kept the hot anions from pairing. So fast a quench leaves more disorder than a real glass has, and the composition may really crystallise or unmix. VASP then calculated the cells in r²SCAN+rVV10 at one k-point, without spin. A cell counts as relaxed if no force is over 0.15 eV/Å. A learned potential proposes how the ions follow a strain or a field, and directions in which it slides are pinned. That can leave one cell's modulus a fifth too high. The moduli are Voigt's averages, an upper bound. Neighbours are counted within 1.32 times the cation's usual distance to its three nearest anions, and their means are over the cations. The mean bond length averages each kind of bond's median. The formation energy is from the elements' crystals and molecules, whose runs had their own cutoff and k-meshes, with no correction. The electrons' responses are plain r²SCAN's. The spectrum is of independent electrons on a finer mesh, with the empty bands raised by HSE06's shift. Tauc's line is fitted where α is 30,000 to 200,000 per cm, and no gap is given where it ends well below the cells' lowest transitions. The index is at 633 nm, from ε∞ in a finite field, with that spectrum's dispersion.", "check_against_measurements": {"summary": "Against measurements on dense films and bulk glasses of oxides and oxynitrides, this method's mean error, and its root-mean-square error in a change, were: density 1% low and 5% (45 cases); Young's modulus 18% low and 21% (29 cases); index 1% high and 3% (34 cases); dielectric constant κ 3% low and 37% (76 cases); Tauc gap 13% low and 23% (31 cases, and 1 with no value). Over amorphous materials of all sorts, they were 1% high and 2% for 50 bond lengths, and 1% high and 13% for 53 coordination numbers. No formation energy or thermal conductivity was compared.", "properties": {"density": {"bar": "met", "least_change_taken_as_resolved": "12%"}, "Young's modulus": {"bar": "missed, with an error in a change of 21% (23% among films), against a bar of 11% and 64% for predicting no change", "least_change_taken_as_resolved": "26%"}, "refractive index": {"bar": "missed, with an error in a change of 4.1% among films, against a bar of 3.5% and 19% for predicting no change", "least_change_taken_as_resolved": "7%"}, "dielectric constant κ": {"bar": "missed, with an error in a change of 37% (45% among films), against a bar of 15% and 90% for predicting no change", "least_change_taken_as_resolved": "57%"}, "mean bond length": {"bar": "missed, with an error in a change of 2.7% among films, against a bar of 2% and 22% for predicting no change", "least_change_taken_as_resolved": "4%"}, "mean coordination number": {"bar": "missed, with an error in a change of 13% (15% among films), against a bar of 10% and 69% for predicting no change", "least_change_taken_as_resolved": "17%"}}}, "atoms_in_the_cell": {"Hf": 10, "In": 2, "Mg": 13, "O": 57, "Zn": 21}, "density_g_per_cm3": 6.33, "youngs_modulus_gpa": 132.976, "mean_coordination": 5.0, "mean_bond_length_angstrom": 2.047, "formation_energy_ev_per_atom": -2.52, "static_dielectric_constant": 14.675, "refractive_index": 1.967, "bulk_modulus_gpa": 121.204, "shear_modulus_gpa": 50.479, "electronic_dielectric_constant": 3.748, "hse06_gap_between_levels_at_gamma_ev": 3.751, "failures": [], "structure_from_the_learned_potential": {"cubic_cell_side_angstrom": 10.686, "positions_angstrom": {"Hf": [[8.765, 0.952, 4.342], [6.069, 9.625, 5.34], [3.709, 7.298, 5.228], [1.745, 2.839, 10.19], [4.05, 7.607, 8.583], [9.286, 0.149, 10.062], [0.764, 6.996, 3.708], [2.365, 4.887, 1.954], [8.605, 6.084, 1.704], [7.506, 2.423, 7.009]], "In": [[1.827, 4.672, 7.382], [9.315, 5.243, 6.945]], "Mg": [[3.927, 9.932, 2.994], [3.801, 4.41, 4.502], [1.323, 10.182, 8.788], [9.45, 10.201, 7.126], [6.406, 6.799, 3.903], [0.845, 0.466, 1.431], [6.651, 7.298, 7.409], [8.73, 9.399, 2.465], [0.393, 1.948, 7.01], [7.578, 3.82, 4.163], [0.571, 8.155, 0.922], [7.232, 5.222, 9.41], [7.519, 8.126, 10.174]], "O": [[7.135, 5.123, 2.855], [0.248, 8.894, 7.701], [0.232, 3.976, 6.1], [5.642, 2.68, 7.729], [1.191, 1.077, 5.289], [3.479, 3.777, 6.295], [3.366, 3.569, 0.758], [1.95, 8.339, 4.87], [2.467, 1.076, 0.253], [7.888, 9.754, 0.706], [0.27, 5.971, 8.222], [10.47, 1.891, 0.324], [2.785, 6.66, 7.08], [8.261, 6.636, 8.288], [7.557, 4.359, 6.008], [3.824, 2.807, 3.49], [4.357, 9.142, 1.2], [3.047, 3.704, 8.878], [2.115, 0.053, 2.883], [7.31, 10.272, 3.858], [4.91, 8.326, 3.939], [1.205, 3.313, 2.773], [9.179, 2.902, 3.558], [8.091, 7.59, 3.017], [8.314, 3.871, 8.301], [2.405, 0.992, 7.776], [6.947, 2.103, 4.879], [3.64, 6.487, 10.168], [5.074, 5.772, 5.084], [7.93, 1.519, 9.255], [9.199, 1.548, 6.281], [9.07, 4.399, 0.456], [6.872, 0.101, 6.8], [5.42, 0.462, 9.979], [0.304, 9.837, 0.02], [9.722, 7.182, 0.157], [1.834, 6.916, 1.8], [10.618, 8.539, 2.764], [4.739, 8.37, 6.618], [7.144, 7.865, 5.614], [0.512, 3.206, 8.627], [5.912, 8.388, 8.999], [8.476, 9.421, 8.823], [10.278, 6.767, 5.463], [6.024, 3.965, 10.446], [9.842, 0.413, 2.724], [5.176, 0.776, 2.286], [9.624, 9.833, 5.179], [10.404, 0.633, 8.474], [7.064, 6.443, 0.393], [4.378, 0.1, 4.963], [2.92, 9.105, 9.123], [10.255, 5.54, 2.92], [4.284, 5.678, 2.224], [2.361, 5.706, 4.13], [5.519, 5.831, 8.196], [1.143, 4.575, 0.36]], "Zn": [[2.84, 0.366, 6.032], [5.359, 4.601, 6.744], [10.499, 5.486, 10.067], [3.935, 1.964, 1.544], [0.045, 3.989, 4.233], [0.678, 10.075, 4.125], [5.294, 1.649, 4.045], [3.685, 10.301, 10.415], [9.412, 3.001, 9.603], [1.02, 7.55, 6.699], [6.134, 2.219, 9.777], [3.84, 7.338, 1.234], [9.98, 3.135, 1.78], [8.901, 8.044, 4.872], [6.453, 10.237, 8.588], [4.368, 4.756, 9.776], [3.768, 2.314, 7.629], [2.106, 1.858, 3.767], [5.85, 5.023, 1.365], [6.081, 10.298, 1.063], [9.802, 7.764, 8.763]]}}, "structure_relaxed_by_dft": {"cubic_cell_side_angstrom": 10.658, "positions_angstrom": {"Hf": [[8.745, 0.954, 4.335], [6.054, 9.597, 5.333], [3.706, 7.272, 5.21], [1.73, 2.835, 10.174], [4.039, 7.571, 8.57], [9.269, 0.161, 10.045], [0.767, 6.989, 3.697], [2.359, 4.89, 1.943], [8.587, 6.066, 1.688], [7.493, 2.413, 7.012]], "In": [[1.828, 4.658, 7.369], [9.292, 5.246, 6.916]], "Mg": [[3.927, 9.919, 2.99], [3.795, 4.397, 4.484], [1.319, 10.16, 8.772], [9.418, 10.182, 7.107], [6.38, 6.785, 3.868], [0.84, 0.462, 1.441], [6.618, 7.278, 7.378], [8.708, 9.383, 2.46], [0.389, 1.948, 6.993], [7.556, 3.816, 4.161], [0.574, 8.136, 0.911], [7.187, 5.216, 9.365], [7.505, 8.101, 10.137]], "O": [[7.123, 5.113, 2.85], [0.254, 8.892, 7.668], [0.238, 3.972, 6.09], [5.625, 2.66, 7.713], [1.166, 1.073, 5.278], [3.468, 3.757, 6.263], [3.359, 3.57, 0.743], [1.942, 8.326, 4.874], [2.46, 1.076, 0.261], [7.88, 9.736, 0.696], [0.265, 5.975, 8.202], [10.439, 1.886, 0.315], [2.787, 6.63, 7.06], [8.223, 6.626, 8.267], [7.529, 4.358, 6.001], [3.806, 2.801, 3.466], [4.36, 9.13, 1.208], [3.035, 3.67, 8.844], [2.116, 0.052, 2.883], [7.289, 10.243, 3.843], [4.893, 8.306, 3.922], [1.201, 3.303, 2.744], [9.154, 2.898, 3.565], [8.062, 7.577, 2.989], [8.296, 3.88, 8.278], [2.407, 0.948, 7.753], [6.929, 2.094, 4.883], [3.613, 6.449, 10.154], [5.064, 5.756, 5.073], [7.908, 1.517, 9.204], [9.18, 1.553, 6.271], [9.044, 4.379, 0.474], [6.878, 0.091, 6.783], [5.408, 0.453, 9.97], [0.308, 9.817, 0.019], [9.691, 7.172, 0.163], [1.841, 6.922, 1.804], [10.59, 8.529, 2.751], [4.738, 8.338, 6.606], [7.119, 7.838, 5.586], [0.52, 3.205, 8.598], [5.889, 8.363, 8.985], [8.461, 9.394, 8.802], [10.244, 6.745, 5.447], [6.022, 3.947, 10.419], [9.809, 0.425, 2.697], [5.172, 0.783, 2.288], [9.594, 9.813, 5.158], [10.378, 0.642, 8.452], [7.042, 6.424, 0.382], [4.361, 0.084, 4.953], [2.891, 9.056, 9.125], [10.24, 5.531, 2.907], [4.284, 5.661, 2.233], [2.348, 5.688, 4.113], [5.495, 5.815, 8.183], [1.138, 4.583, 0.352]], "Zn": [[2.802, 0.3, 6.007], [5.347, 4.573, 6.732], [10.458, 5.48, 10.035], [3.93, 1.965, 1.538], [0.05, 3.984, 4.224], [0.678, 10.041, 4.12], [5.276, 1.652, 4.051], [3.67, 10.272, 10.387], [9.385, 3.004, 9.576], [1.031, 7.541, 6.68], [6.112, 2.204, 9.758], [3.866, 7.324, 1.232], [9.949, 3.118, 1.787], [8.874, 8.022, 4.839], [6.447, 10.21, 8.577], [4.349, 4.715, 9.768], [3.756, 2.28, 7.589], [2.093, 1.86, 3.767], [5.843, 4.999, 1.359], [6.077, 10.265, 1.079], [9.775, 7.753, 8.717]]}}, "run_times": ["melt and quench on the learned potential PET-MAD-S 1.6 (with VASP's single points, to correct its pressure), 6 runs (96 to 103 atoms): 2,488 to 3,713 s each on 16 vCPUs (AMD EPYC).", "r²SCAN+rVV10 relaxation in VASP, 6 runs (96 to 103 atoms): 841 to 1,948 s each on 16 vCPUs (AMD EPYC, Intel Xeon).", "r²SCAN response to a field in VASP, 4 runs (98 to 103 atoms): 982 to 2,093 s each on 16 vCPUs (AMD EPYC, Intel Xeon).", "r²SCAN+rVV10 force constants in VASP, 4 runs (98 to 103 atoms): 1,333 to 2,052 s each on 16 vCPUs (AMD EPYC, Intel Xeon).", "r²SCAN+rVV10 elastic constants in VASP, 6 runs (96 to 103 atoms): 2,328 to 3,596 s each on 16 vCPUs (AMD EPYC, Intel Xeon).", "HSE06 levels in VASP, 4 runs (98 to 103 atoms): 169 to 333 s each on 16 vCPUs (AMD EPYC, Intel Xeon).", "r²SCAN optical spectrum in VASP, 4 runs (98 to 103 atoms): 1,111 to 1,311 s each on 16 vCPUs (AMD EPYC, Intel Xeon)."]}